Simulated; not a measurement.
{"reaction": "[Zr(OH)₄(H₂O)₂] + C₆H₉N₃O₂ ⇌ [Zr(C₆H₈N₃O₂)(OH)₃(H₂O)] + 2 H₂O", "what": "Exchange of hydroxide, oxide or water for C₆H₉N₃O₂, to give Zr(IV) with 1 × L-histidinate, at a net charge of 0", "ligand": {"name": "L-histidinate", "as_a_neutral_molecule": "C₆H₉N₃O₂", "SMILES_without_its_movable_protons,_and_with_its_donors_numbered": "[NH2:1][C@@H](Cc1c[n-:5]c[n:4]1)C([O-:2])=[O:3]"}, "about": "An equilibrium in water at 25 °C and infinite dilution, of the sort that decides what wet etches, cleans and polishes dissolve and keep in solution. A complex here has one central atom, and is given in its lowest form found, with whatever number of bound waters that has. Ions and ligands are crossed to fill series, so many of these species would really precipitate, polymerise or react further, or form too slowly to be seen, and none of that is considered.", "series": ["Exchange of hydroxide, oxide or water for C₆H₉N₃O₂, to give M(IV) with 1 × L-histidinate, at a net charge of 0", "Exchange of hydroxide, oxide or water for L, with a charge of 0, to give Zr(IV) with 1 × L, at a net charge of 0", "Exchange of hydroxide, oxide or water for C₆H₉N₃O₂, to give Zr(IV) with n × L-histidinate, at a net charge of 0", "Exchange of hydroxide, oxide or water for C₆H₉N₃O₂, to give Zr(IV) with 1 × L-histidinate, at a net charge of q"], "method": {"solvent": "There are two models of the water, both inside a continuum. The fuller one gives each solute 12 explicit outer waters, beyond any that are bound to its centre. The other has no outer waters. The continuum has no hydrogen bonds, and hydrates small or highly charged ions too weakly, so without outer waters a reaction that neutralises charge is often too favourable by many powers of ten.", "structures": "The learned potential OrbMol-v2, with a cheap continuum and corrections from DFT, searched the number of bound waters, the donors, the protons' places, the shape and the conformation. The lowest forms were then relaxed in B3LYP-D4 by PySCF, in C-PCM water with SMD's radii, with def2-SVP on H to F, def2-TZVP on heavier atoms (less the main groups' f functions), and diffuse functions on N, chalcogens and halogens. They were ranked by their free energy in ωB97M-V, the main method, less 8 kJ/mol for each bound water, which is our estimate of its gain from outer waters. The lowest was given outer waters, as were any close second and any likely form with one or two more bound waters, which may last only among outer ones. The lowest of those was then taken, by that method and the potential's vibrations, or by DFT's own where those were in doubt. It's used in every method. The model with no outer waters uses the form from which that cluster was begun, which needn't be its own lowest. Except under its clusters, a species is described below as it is with no outer waters.", "outer_waters": "The learned potential searched about 250 arrangements of the outer waters on that form, and B3LYP-D4 relaxed the whole of the likeliest cluster in which the solute keeps its protons and ligands. Its vibrations are from one-sided differences of DFT's forces, less the potential's estimate of their anharmonic error. A solute X has the chemical potential of X(H₂O)₁₂, less that of (H₂O)₁₂ at a twelfth of the liquid's concentration. One minimum so stands for the liquid's many arrangements. Bound waters may come off as it relaxes, which leaves more than 12 outer ones, and those further ones are subtracted at water's own chemical potential. The solute's conformation isn't searched again among the waters, so it may keep an inner hydrogen bond that they would really open. A free ligand, or an ion with only water's ligands, usually has the mean of two or three independent searches. Any CCSD(T) value with outer waters is ωB97M-V's, plus what CCSD(T) changes in the reaction without them, in which each proton is for this counted as H₃O⁺ less H₂O. There is none if a species has another form among the waters.", "free_energies": "All methods share the terms for nuclear motion: a rigid rotor with B3LYP-D4's unscaled harmonic vibrations, from differences of its forces, with Grimme's free-rotor entropy for modes under about 100 cm⁻¹. Small imaginary wavenumbers, which waters' nearly free turns often give, count as real. The terms include the spin's multiplicity and the symmetry number, which for a complex and its clusters is that of its donors on the nearest ideal polyhedron, halved if it's chiral and its ligand isn't. A linear complex has the whole molecule's, if that is larger. Other forms, conformers and orbital degeneracy aren't counted. Solutes are at 1 mol/L, and water is the pure liquid.", "stand_ins": "So it searched again, with a closed-shell element standing in for the centre, for the outer waters of [Zr(OH)₄(H₂O)₂], and for the outer waters of [Zr(C₆H₈N₃O₂)(OH)₃]. DFT relaxed both results with the real element, and the second was taken if it was clearly lower or a new form.", "energies": "Final energies are single points by PySCF, in the def2-TZVPD basis with density fitting, in SMD's continuum of water at 25 °C, with SMD18's radii for Br and I and at least 2 Å for each metal. Elements past Kr have def2's scalar-relativistic core potentials, and there is no other relativity, no spin–orbit coupling and no counterpoise correction. The second continuum is C-PCM, with 1.2 times the van der Waals radii (1.32 Å for H, and at least 2.4 Å for metals) and no surface tensions. The values in a vacuum are on the same structures. There most ions with two or more negative charges don't bind their last electrons, which only the basis holds in. ", "water": "With outer waters, a water molecule's chemical potential is the step from (H₂O)₁₂ to (H₂O)₁₃, by the means of about 16 searches of each. Without them, it's that of one molecule in the continuum, at 55.34 mol/L.", "properties": "Charges, spins and Wiberg's bond orders are of ωB97M-V's orbitals in SMD, in intrinsic atomic orbitals that are built on the free atoms' Hartree–Fock orbitals. The frontier levels are that calculation's too, where the lowest empty one is often a diffuse state, and the dipole is about the centre of mass.", "tests": "Of 464 species that were searched again with twice the starts, 13 came out over 14 kJ/mol lower with outer waters, which is 2.5 powers of ten in a constant, and 13 as much higher. The largest fall was 25 kJ/mol. Of 925 searches of outer waters on ions that had several, 1 ended over 25 kJ/mol above their middle one, or the lower of two. Such a stray is left out, but wouldn't be noticed in a complex with a ligand, which nearly always has only one. In 189 reactions with no outer waters, ωB97M-V/def2-QZVPPD was 2.9 kJ/mol from the main method on average (4.2% of their free energies' mean size). In 189 reactions with no outer waters, ωB97M-V by Psi4 was 0.9 kJ/mol from the main method on average (1.3% of their free energies' mean size).", "runs": "The runs below include those on rival forms, whose warnings needn't apply to the forms that are used."}, "results": [{"model": "with 12 outer waters", "equation": "[Zr(OH)₄(H₂O)₂] + C₆H₉N₃O₂ ⇌ [Zr(C₆H₈N₃O₂)(OH)₃(H₂O)] + 2 H₂O", "known_error": "We found too few measured constants of this sort to check it. As a rough guide, this is the check of our binding constants. Against 553 binding constants that were measured, or follow from measured constants, ωB97M-V's values with 12 outer waters were 2.5 powers of ten off on average (50% of their mean size), with a mean error of +1.8.", "scatter": "Independent searches of one solute's outer waters scatter by about 6 kJ/mol, which here is a standard deviation of about 1.3 in the value.", "log₁₀ K of exchange": {"ωB97M-V": 4.0, "PBE0-D3(BJ)": 3.2, "r²SCAN-D4": 1.7}, "agreement": "The 3 methods agree in sign, and span 2.3, or 57% of ωB97M-V's value. They share the structures and the model of the water, whose errors aren't in that spread."}, {"model": "with no outer waters", "equation": "[Zr(OH)₄(H₂O)₂] + C₆H₉N₃O₂ ⇌ [Zr(C₆H₈N₃O₂)(OH)₃] + 3 H₂O", "known_error": "We found too few measured constants of this sort to check it. As a rough guide, this is the check of our binding constants. Against 553 binding constants that were measured, or follow from measured constants, ωB97M-V's values with no outer waters were 9.3 powers of ten off on average (185% of their mean size), with a mean error of +9.3.", "log₁₀ K of exchange": {"ωB97M-V": 10.8, "PBE0-D3(BJ)": 11.0, "r²SCAN-D4": 8.9, "LC-ωPBE-D3(BJ)": 12.7}, "agreement": "The 4 methods agree in sign, and span 3.8, or 35% of ωB97M-V's value. They share the structures and the model of the water, whose errors aren't in that spread.", "in_another_continuum": {"ωB97M-V in C-PCM": 13.2}}], "free_energy's_parts_kJ_per_mol": {"ωB97M-V energy in a vacuum": -115.9, "ωB97M-V SMD solvation": 83.8, "B3LYP-D4 nuclear motion, with spin and symmetry": -29.4, "total with no outer waters": -61.4, "ωB97M-V change to the model with outer waters": 38.6, "total with 12 outer waters": -22.8}, "species": [{"species": "[Zr(OH)₄(H₂O)₂]", "spin": "singlet", "coordination_number": 6, "shape": "distorted octahedral", "opposite_each_other": ["H₂O and OH", "H₂O and OH", "OH and OH"], "bonds_to_the_centre": [{"donor": "OH", "B3LYP-D4_lengths_Å": [2.015, 2.015, 2.033, 2.061], "ωB97M-V_bond_orders": [0.83, 0.83, 0.79, 0.7]}, {"donor": "H₂O", "B3LYP-D4_lengths_Å": [2.362, 2.386], "ωB97M-V_bond_orders": [0.27, 0.25]}], "ωB97M-V_charges_e": {"Zr": 1.71, "H₂O, on average": 0.15, "OH, on average": -0.51}, "most_positive_proton": {"on": "O", "ωB97M-V_charge_e": 0.434, "B3LYP-D4_bond_length_Å": 0.97}, "ωB97M-V_levels_eV": {"highest filled": -10.62, "lowest empty": 0.563}, "ωB97M-V_dipole_D": 12.21, "ωB97M-V_SMD_solvation_energy_kJ_per_mol": -176.8, "B3LYP-D4_zero_point_energy_kJ_per_mol": 250.1, "symmetry_number": 2, "searched": {"relaxations by the learned potential": 264, "constitutions ranked by DFT": 14, "forms that DFT began to relax": 6}, "other_forms": [{"form": "[Zr(OH)₄(H₂O)]", "spin": "singlet", "shape": "trigonal bipyramidal", "donors": {"OH": 4, "H₂O": 1}, "free_energy_above_it_with_no_outer_waters_kJ_per_mol": {"ωB97M-V": 7.4, "PBE0-D3(BJ)": 0.7, "r²SCAN-D4": 7.3, "LC-ωPBE-D3(BJ)": 3.1}}, {"form": "[Zr(OH)₄(H₂O)₃]", "spin": "singlet", "shape": "capped octahedral", "donors": {"H₂O": 3, "OH": 4}, "free_energy_above_it_with_no_outer_waters_kJ_per_mol": {"ωB97M-V": 27.1, "PBE0-D3(BJ)": 32.0, "r²SCAN-D4": 24.3, "LC-ωPBE-D3(BJ)": 34.2}}], "its_clusters_with_outer_waters": [{"hydrogen_bonds_given_to_the_outer_waters": 7, "hydrogen_bonds_taken_from_them": 5, "ωB97M-V_charge_on_them_e": 0.01, "B3LYP-D4_bonds_to_the_centre_Å": {"OH": [2.018, 2.043, 2.054, 2.1], "H₂O": [2.294, 2.315]}, "ωB97M-V_chemical_potential_less_that_with_no_outer_waters_kJ_per_mol": -18.4}, {"hydrogen_bonds_given_to_the_outer_waters": 7, "hydrogen_bonds_taken_from_them": 4, "ωB97M-V_charge_on_them_e": 0.1, "B3LYP-D4_bonds_to_the_centre_Å": {"OH": [2.018, 2.028, 2.04, 2.074], "H₂O": [2.307, 2.366]}, "ωB97M-V_chemical_potential_less_that_with_no_outer_waters_kJ_per_mol": -4.7}, {"hydrogen_bonds_given_to_the_outer_waters": 8, "hydrogen_bonds_taken_from_them": 7, "ωB97M-V_charge_on_them_e": -0.05, "B3LYP-D4_bonds_to_the_centre_Å": {"OH": [2.003, 2.031, 2.077, 2.115], "H₂O": [2.304, 2.339]}, "ωB97M-V_chemical_potential_less_that_with_no_outer_waters_kJ_per_mol": -9.5}]}, {"species": "C₆H₉N₃O₂", "spin": "singlet", "the_ligands'_movable_protons_are_on": {"amine N": 1, "ring N (like atom 5)": 1}, "most_positive_proton": {"on": "N", "ωB97M-V_charge_e": 0.378, "B3LYP-D4_bond_length_Å": 1.027}, "ωB97M-V_most_negative_donor's_charge_e": -0.76, "ωB97M-V_levels_eV": {"highest filled": -8.819, "lowest empty": 1.035}, "ωB97M-V_dipole_D": 13.22, "ωB97M-V_SMD_solvation_energy_kJ_per_mol": -175.1, "B3LYP-D4_zero_point_energy_kJ_per_mol": 424.7, "symmetry_number": 1, "searched": {"relaxations by the learned potential": 440, "constitutions ranked by DFT": 13, "forms that DFT began to relax": 18}, "its_clusters_with_outer_waters": [{"hydrogen_bonds_given_to_the_outer_waters": 4, "hydrogen_bonds_taken_from_them": 5, "ωB97M-V_charge_on_them_e": -0.18, "ωB97M-V_chemical_potential_less_that_with_no_outer_waters_kJ_per_mol": -16.1}, {"hydrogen_bonds_given_to_the_outer_waters": 3, "hydrogen_bonds_taken_from_them": 5, "ωB97M-V_charge_on_them_e": -0.18, "ωB97M-V_chemical_potential_less_that_with_no_outer_waters_kJ_per_mol": -4.8}, {"hydrogen_bonds_given_to_the_outer_waters": 3, "hydrogen_bonds_taken_from_them": 5, "ωB97M-V_charge_on_them_e": -0.2, "ωB97M-V_chemical_potential_less_that_with_no_outer_waters_kJ_per_mol": -10.7}]}, {"species": "[Zr(C₆H₈N₃O₂)(OH)₃]", "spin": "singlet", "coordination_number": 6, "shape": "distorted octahedral", "opposite_each_other": ["OH and amine N of C₆H₈N₃O₂", "OH and carboxyl O of C₆H₈N₃O₂", "OH and ring N (like atom 4) of C₆H₈N₃O₂"], "bonds_to_the_centre": [{"donor": "carboxyl O of C₆H₈N₃O₂", "B3LYP-D4_lengths_Å": [2.194], "ωB97M-V_bond_orders": [0.43]}, {"donor": "amine N of C₆H₈N₃O₂", "B3LYP-D4_lengths_Å": [2.38], "ωB97M-V_bond_orders": [0.33]}, {"donor": "ring N (like atom 4) of C₆H₈N₃O₂", "B3LYP-D4_lengths_Å": [2.395], "ωB97M-V_bond_orders": [0.32]}, {"donor": "OH", "B3LYP-D4_lengths_Å": [1.997, 2.004, 2.015], "ωB97M-V_bond_orders": [0.87, 0.86, 0.84]}], "ωB97M-V_charges_e": {"Zr": 1.67, "C₆H₈N₃O₂": -0.28, "OH, on average": -0.46}, "the_ligands'_movable_protons_are_on": {"ring N (like atom 5)": 1}, "most_positive_proton": {"on": "O", "ωB97M-V_charge_e": 0.398, "B3LYP-D4_bond_length_Å": 0.966}, "ωB97M-V_levels_eV": {"highest filled": -8.963, "lowest empty": 0.755}, "ωB97M-V_dipole_D": 14.42, "ωB97M-V_SMD_solvation_energy_kJ_per_mol": -175.6, "B3LYP-D4_zero_point_energy_kJ_per_mol": 491.2, "symmetry_number": 1, "searched": {"relaxations by the learned potential": 264, "constitutions ranked by DFT": 32, "forms that DFT began to relax": 9}, "B3LYP-D4_harmonic_wavenumbers_cm⁻¹": "40 49 72 88 99 130 145 156 164 168 180 198 208 212 233 269 278 297 320 332 346 359 421 458 545 567 576 582 602 613 647 674 692 718 798 830 858 893 925 950 996 1028 1062 1086 1108 1159 1163 1228 1231 1294 1326 1340 1364 1378 1398 1428 1487 1531 1590 1616 1660 3039 3093 3113 3283 3286 3471 3538 3599 3836 3851 3853", "B3LYP-D4_atoms_Å": "Zr 0.000 0.000 0.000; N -0.734 1.702 1.492; C -1.525 2.727 0.780; C -0.604 3.818 0.221; C 0.397 3.360 -0.801; C 1.101 4.144 -1.684; N 1.932 3.290 -2.374; C 1.725 2.040 -1.923; N 0.799 2.041 -0.967; C -2.318 2.046 -0.347; O -1.863 0.901 -0.728; O -3.296 2.611 -0.845; H 0.018 2.141 2.029; H -1.324 1.223 2.178; H -2.246 3.209 1.456; H -1.225 4.615 -0.212; H -0.077 4.271 1.080; H 1.081 5.214 -1.870; H 2.245 1.167 -2.308; O 0.457 -0.872 -1.745; O -1.066 -1.419 0.955; O 1.676 -0.113 1.080; H 2.153 0.467 1.687; H 0.477 -0.584 -2.667; H -2.008 -1.618 0.873; H 2.589 3.552 -3.107", "forms_compared_with_outer_waters": {"about": "Each is from its own search, and as DFT left it. Their free energies are by ωB97M-V and the learned potential's vibrations, and are unsure by about 10 kJ/mol. ", "forms": [{"form": "[Zr(C₆H₈N₃O₂)(OH)₃(H₂O)]", "spin": "singlet", "shape": "capped octahedral", "donors": {"amine N of C₆H₈N₃O₂": 1, "ring N (like atom 4) of C₆H₈N₃O₂": 1, "carboxyl O of C₆H₈N₃O₂": 1, "OH": 3, "H₂O": 1}, "the_ligands'_movable_protons_are_on": {"ring N (like atom 5)": 1}, "free_energy_kJ_per_mol": 0}, {"form": "[Zr(C₆H₈N₃O₂)(OH)₃]", "spin": "singlet", "shape": "octahedral", "donors": {"amine N of C₆H₈N₃O₂": 1, "ring N (like atom 4) of C₆H₈N₃O₂": 1, "carboxyl O of C₆H₈N₃O₂": 1, "OH": 3}, "the_ligands'_movable_protons_are_on": {"ring N (like atom 5)": 1}, "free_energy_kJ_per_mol": 23}]}, "its_clusters_with_outer_waters": [{"its_form_in_this_cluster": {"form": "[Zr(C₆H₈N₃O₂)(OH)₃(H₂O)]", "spin": "singlet", "shape": "capped octahedral", "donors": {"amine N of C₆H₈N₃O₂": 1, "ring N (like atom 4) of C₆H₈N₃O₂": 1, "carboxyl O of C₆H₈N₃O₂": 1, "OH": 3, "H₂O": 1}, "the_ligands'_movable_protons_are_on": {"ring N (like atom 5)": 1}}, "hydrogen_bonds_given_to_the_outer_waters": 6, "hydrogen_bonds_taken_from_them": 6, "ωB97M-V_charge_on_them_e": -0.21, "B3LYP-D4_bonds_to_the_centre_Å": {"carboxyl O of C₆H₈N₃O₂": [2.255], "amine N of C₆H₈N₃O₂": [2.368], "ring N (like atom 4) of C₆H₈N₃O₂": [2.387], "OH": [2.047, 2.056, 2.068], "H₂O": [2.362]}, "ωB97M-V_chemical_potential_less_that_with_no_outer_waters_kJ_per_mol": -9.9}], "the_first_cluster's_B3LYP-D4_atoms_Å": "Zr 0.000 0.000 0.000; N -0.774 1.580 1.586; C -1.740 2.535 1.013; C -1.005 3.746 0.420; C -0.030 3.415 -0.674; C 0.501 4.271 -1.612; N 1.414 3.534 -2.332; C 1.411 2.282 -1.850; N 0.545 2.164 -0.847; C -2.557 1.844 -0.081; O -1.997 0.832 -0.635; O -3.664 2.306 -0.404; H 0.021 2.092 1.977; H -1.188 1.076 2.380; H -2.436 2.903 1.781; H -1.745 4.468 0.047; H -0.475 4.244 1.250; H 0.314 5.323 -1.809; H 2.025 1.486 -2.258; O 0.139 -0.464 -2.011; O -1.266 -1.293 0.975; O 1.766 0.267 1.000; H 1.980 1.155 1.353; H -0.208 0.158 -2.678; H -2.183 -1.012 1.107; H 1.954 3.810 -3.167; O 1.098 -2.091 0.006; H 2.046 -2.006 -0.184; H 0.732 -2.673 -0.707; O -0.422 -2.150 3.408; H -0.732 -1.906 2.497; H 0.532 -1.922 3.396; O 1.573 1.152 4.659; H 1.896 0.299 4.271; H 2.021 1.241 5.514; O -3.040 -0.022 -3.071; H -2.685 0.165 -2.171; H -3.872 0.501 -3.084; O -0.922 1.341 -4.074; H -0.981 2.211 -3.652; H -1.766 0.878 -3.832; O 1.676 0.933 -5.092; H 0.751 1.038 -4.778; H 2.071 0.298 -4.452; O -0.181 -3.130 -2.162; H -0.157 -2.148 -2.307; H 0.385 -3.504 -2.855; O 2.174 -1.095 3.242; H 3.033 -1.542 3.234; H 2.077 -0.650 2.347; O 2.544 -0.926 -3.161; H 3.236 -0.568 -2.586; H 1.697 -0.792 -2.655; O 1.975 2.702 2.428; H 2.694 3.349 2.469; H 1.944 2.273 3.316; O 2.745 3.461 -4.843; H 3.712 3.394 -4.857; H 2.419 2.531 -4.954; O -5.215 1.645 -2.560; H -5.272 2.443 -3.107; H -4.664 1.907 -1.780; O -1.172 0.364 4.418; H -0.281 0.732 4.590; H -0.983 -0.556 4.122"}], "run_times": ["a search by a learned potential (OrbMol-v2, with a cheap continuum), with single points by B3LYP-D4 in C-PCM water in PySCF, 2 runs (3 to 21 atoms): 18 to 189 s each on 8 vCPUs (AMD EPYC).", "relaxation of the likeliest forms by B3LYP-D4 in C-PCM water, in PySCF, 3 runs (18 to 20 atoms): 296 to 511 s each on 8 vCPUs (AMD EPYC, Intel Xeon).", "a search by a learned potential (OrbMol-v2, with a cheap continuum), with single points and forces by B3LYP-D4 in C-PCM water in PySCF (21 atoms): 198 s on 8 vCPUs (Intel Xeon).", "relaxation of the likeliest forms by B3LYP-D4 in C-PCM water, in PySCF (3 atoms): 17 s on 4 vCPUs (AMD EPYC).", "vibrations by B3LYP-D4 in C-PCM water, in PySCF, 2 runs (3 to 12 atoms): 5 to 289 s each on 4 vCPUs (AMD EPYC).", "def2-TZVPD single points in PySCF, in four functionals in SMD water, and in ωB97M-V also in C-PCM and a vacuum, 7 runs (3 to 20 atoms): 11 to 451 s each on 4 vCPUs (AMD EPYC, Intel Xeon).", "vibrations by B3LYP-D4 in C-PCM water, in PySCF, 4 runs (15 to 26 atoms): 212 to 1,174 s each on 16 vCPUs (AMD EPYC, Intel Xeon).", "a search for forms with more bound waters by a learned potential (OrbMol-v2, with a cheap continuum), with single points by B3LYP-D4 in C-PCM water in PySCF, 2 runs (21 to 32 atoms): 81 to 238 s each on 8 vCPUs (AMD EPYC, Intel Xeon).", "a search of outer waters by a learned potential (OrbMol-v2, with a cheap continuum), 8 runs (51 to 65 atoms): 812 to 1,907 s each on 32 vCPUs (AMD EPYC, Intel Xeon).", "relaxation with outer waters by B3LYP-D4 in C-PCM water, in PySCF, 9 runs (51 to 56 atoms): 617 to 1,006 s each on 16 vCPUs (AMD EPYC, Intel Xeon).", "a search of outer waters by a learned potential (OrbMol-v2, with a cheap continuum), with a closed-shell stand-in for the centre, 5 runs (51 to 65 atoms): 748 to 1,755 s each on 32 vCPUs (AMD EPYC, Intel Xeon).", "vibrations with outer waters by B3LYP-D4 in C-PCM water, in PySCF, 16 runs (51 to 65 atoms): 1,407 to 5,555 s each on 32 vCPUs (AMD EPYC, Intel Xeon).", "def2-TZVPD single points in PySCF, in three functionals in SMD water, 3 runs (51 atoms): 867 to 1,027 s each on 16 vCPUs (AMD EPYC, Intel Xeon).", "a search by a learned potential (OrbMol-v2, with a cheap continuum), with single points by B3LYP-D4 in C-PCM water in PySCF (20 atoms): 245 s on 16 vCPUs (AMD EPYC).", "a search by a learned potential (OrbMol-v2, with a cheap continuum), with single points and forces by B3LYP-D4 in C-PCM water in PySCF, 2 runs (20 to 38 atoms): 313 to 1,030 s each on 16 vCPUs (AMD EPYC, Intel Xeon).", "def2-TZVPD single points in PySCF, in three functionals in SMD water, 5 runs (56 to 65 atoms): 729 to 1,323 s each on 32 vCPUs (AMD EPYC).", "relaxation of the likeliest forms by B3LYP-D4 in C-PCM water, in PySCF (32 atoms): 1,053 s on 16 vCPUs (AMD EPYC).", "def2-TZVPD single points in PySCF, in four functionals in SMD water, and in ωB97M-V also in C-PCM and a vacuum, 4 runs (26 to 29 atoms): 694 to 1,190 s each on 8 vCPUs (AMD EPYC).", "relaxation with outer waters by B3LYP-D4 in C-PCM water, in PySCF, 4 runs (62 to 65 atoms): 887 to 1,411 s each on 32 vCPUs (AMD EPYC, Intel Xeon)."]}